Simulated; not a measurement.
{"formula": "Ag2CdSiSe4", "space_group": "I-42m", "property": "point defect", "of": {"defect": "Ag on Cd's site"}, "method": {"name": "r²SCAN+rVV10 supercell at one k-point, searched from several starting structures in PBEsol, corrected for its size, and set against HSE06's band edges", "program": "VASP 6.6.1, with our DFT code for the band edges and the permittivity, and pydefect 0.10.1 for the correction", "known_error": "This sort of defect wasn't checked systematically, but donors' levels deeper than 0.1 eV were 0.4 eV from measured ones on average, and anion vacancies' 0.6 eV; formation energies were 0.5 eV off for Schottky and Frenkel pairs, nearly all in halides, and a like calculation of neutral oxygen vacancies was 0.8 eV off."}, "notes": ["Charges from +3 to −3 were calculated, in a supercell of 48 atoms whose images lie 11.0 Å apart. There, at one mean-value k-point, away from Γ, VASP relaxed 21 defect structures with PBEsol, and then, with r²SCAN+rVV10, the best at each charge that the defect held. A relaxation stops, often at its first step in the second functional, once it is predicted to gain under 4 meV more in the first or 8 meV in the second, and that gain is counted. One that runs out of steps may have up to 50 meV left. The size correction (after Kumagai and Oba) uses a static permittivity of 9.1 to 10.7 by axis.", "Where Ag has a partly filled d or f shell, its levels are less sure, since r²SCAN misplaces such a shell.", "Only the nearest neighbours are listed, so longer bonds may be left out.", "The remaining notes are on the crystal's structure and ground state.", "Another structure of this formula, one from our own calculations in space group I-4, lies 12 meV per atom below the crystal.", "r²SCAN+rVV10 puts Cu's and Ag's filled d levels too high, so such a compound's gap is typically 0.6 to 1.1 eV too narrow, and can close."], "caution": "Some of these results are doubtful; see the notes after them.", "structure": {"cell": {"a": 5.805, "c": 12.01}, "sites": [["Ag", "4d", 0, 0.5, 0.25], ["Cd", "2a", 0, 0, 0], ["Si", "2b", 0, 0, 0.5], ["Se", "8i", 0.2217, 0.2217, 0.3846]], "relaxed_in": "r²SCAN+rVV10", "starting_structure": "a calculated one, made by putting other elements into a structure from the Materials Project or the Crystallography Open Database and relaxing it with the learned potential PET-OMat"}, "values": {"host_band_gap_eV": 1.4, "stable_charges": [0, -1], "further_charges_may_be_stable": true, "transition_levels": [{"charges": "0/-1", "above_valence_band_eV": null, "below_conduction_band_eV": null}], "formation_energy_with_fermi_level_at_valence_band_top_eV": {"0": null, "-1": 0.71}, "formation_energy_with_fermi_level_in_mid_gap_eV": 0.02, "growth_for_these_energies": {"favours_the_defect": "most", "chemical_potentials_from_elements_at_0_K_eV": {"Ag": -0.24, "Cd": -1.5}, "in_equilibrium_with": ["the phases into which the crystal would decompose, in its place", "elemental Se", "solid SiSe₂ (structure by analogy)", "solid Ag₈SiSe₆ from Alexandria", "solid Cd₄SiSe₆ from the Materials Project"]}, "opposite_growth": {"chemical_potentials_from_elements_at_0_K_eV": {"Ag": 0.0, "Cd": -1.01}, "in_equilibrium_with": ["the phases into which the crystal would decompose, in its place", "elemental Ag", "solid Ag₈SiSe₆ from Alexandria", "solid Cd₄SiSe₆ from the Materials Project"], "adds_to_formation_energy_eV": 0.24}}, "ground_state": {"method": "r²SCAN+rVV10", "program": "our DFT code", "energy_above_hull_meV_per_atom": 30, "magnetic_order": "none"}, "notes_on_the_results": {"notes": ["Aligned by the mean electrostatic potential, HSE06's valence-band top lies 0.38 eV below r²SCAN+rVV10's, and its conduction-band bottom 0.26 eV above r²SCAN+rVV10's, whose gap is 0.76 eV with the supercell's settings. Unless it is said below, a deep level stays put while those edges move, so its depth changes by that edge's shift.", "The level (0/−1) is shallow: no deeper state of its hole was found by a search that began in PBEsol, and a hydrogen-like model with a calculated band mass of 0.77 free-electron masses binds it by roughly 0.1 eV. It isn't clear whether one of its orbitals shifts with a band edge from r²SCAN to HSE06, which leaves its acceptor level (between 0.10 and 0.41 eV above the valence-band top) unsettled.", "At a charge of −1, it has 4 Se at 2.64 Å, where Cd had 4 Se at 2.67 Å.", "These energies put the crystal 30 meV per atom above its competing phases of other formulas, which is within the functional's error, so it is taken as level with them, which narrows the chemical potentials' range or fixes them.", "These numbers aren't settled, and are only for information. With the Fermi level at the valence-band top, the formation energy came out at 0.61 eV at a charge of 0. Counted from the valence-band top, the runs put the level (0/−1) at 0.10 eV.", "With the Fermi level at the valence-band top, the formation energy is 0.95 eV at a charge of +1. By these runs that charge is never stable, and in a larger cell the defect may not keep it.", "With the Fermi level less than 0.68 eV below the conduction-band bottom its energy is below zero, so it would form until it had pushed the Fermi level back."]}, "run_times": {"this_property": ["Our DFT code, r²SCAN single point, 2 runs (8 atoms): 8 s (200 k-points) and 9 s (75 k-points) on 4 vCPUs.", "Our DFT code, r²SCAN single point with band energies, 3 runs (8 atoms): from 7 s (5×5×5 k-mesh, bands at 4 k-points) to 16 s (147 k-points, bands at 71 k-points) on 4 vCPUs, summing to 34 s.", "Our DFT code, HSE06 single point with band energies (8 atoms, 75 k-points, bands at 2 k-points): 79 s on 16 vCPUs (Intel Xeon).", "Our DFT code, r²SCAN DFPT Γ-point phonons, permittivity and Born charges with their ground state (8 atoms, 147 k-points, 8×8×8 k-mesh for the density and further k-points of its own for the field's response): 8.8 min on 4 vCPUs (Intel Xeon Platinum 8259CL).", "pydefect, finite-size charge corrections, 24 runs: 2 to 5 s each on 4 vCPUs (Intel Xeon), summing to 71 s.", "Its runs, timed or not, include those on the perfect crystal, and any on an element, but not those behind its hull of competing phases."]}}